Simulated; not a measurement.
{"material": "amorphous Si₆₆Zr₁₉La₁₅ oxynitride with 16% N", "nominal_atomic_percent": {"La": 5.39, "N": 10.25, "O": 53.81, "Si": 23.72, "Zr": 6.83}, "how_its_cells_were_made": "The learned potential PET-MAD-S 1.6 cooled 6 melts of about 101 atoms (starting temperature 3800 to 4200 K) at 83 to 92 K/ps, with its pressure corrected to DFT's, to 45% of their starting temperature, and then to 300 K in a few ps. VASP, in r²SCAN+rVV10 without spin, then relaxed each glass's atoms and volume at 0 K. Springs kept the hot anions from pairing. So fast a quench leaves more disorder than a real glass has, and the composition may really crystallise or unmix.", "cells": 6, "density": {"method": "The volume that VASP's r²SCAN+rVV10 gave after the learned potential's quench.", "known_error": "It was 4% from the measured density (root mean square) in 45 oxide glasses and dense films.", "g_per_cm3": 3.73}, "thermal_conductivity": {"method": "Calculated by the harmonic theory of Allen and Feldman, in r²SCAN+rVV10 without spin, by our plane-wave PAW DFT code. That relaxed each cell's atoms again at its volume, to 0.003 eV/Å, and found its force constants by perturbation theory, at 500 eV and Γ. They were interpolated to 4×4×4 wavevectors, with the long-ranged forces of the Born charges. A mode's diffusivity sums its couplings to the others by the heat flux, and we gave that sum's delta function a Gaussian's standard deviation of 1.3 to 1.4 meV, which is four spacings of the lower half of the modes. The modes have Bose–Einstein statistics, and the structure is frozen at every temperature. Anharmonicity, the long free paths of sound waves, any electrons' heat and a film's interfaces are left out.", "known_error": "It usually reads low, and it failed its check on films. For about 55 bulk oxide glasses at room temperature, it gave a median 0.8 of the measured value, and 0.65 to 1.1 for eight in ten. About a quarter of those were measured as diffusivities, which we multiplied by our own heat capacities. For 19 oxide and nitride films the median was 0.8 too, but that range was 0.5 to 1.6, and it predicted the changes between one laboratory's films no better than assuming none. In–Zn and In–Ga–Zn oxides read 0.45 to 0.75, and no oxide of Hf or Zr could be checked. Other temperatures are nearly unchecked, and the cold values can be much lower still, as Si₃N₄'s was at 100 K.", "numerical_tests": "In tests on three to fourteen oxide cells each, other k-points, a higher cutoff or HSE06 moved the value at 300 K by under 2%. Twice the atoms moved Al₂O₃'s by 2%, and SiO₂'s by −1 ± 8%. VASP's force constants, with our own sum, agreed within 3% in two cells.", "cautions": ["Some of these results are doubtful; see the notes after them."], "at_300_k_w_per_m_k": 0.744, "its_standard_error_over_the_cells": 0.009, "by_cell_at_300_k_w_per_m_k": {"1": 0.729, "2": 0.774, "3": 0.733, "4": 0.717, "5": 0.755, "6": 0.754}, "thermal_diffusivity_at_300_k_mm2_per_s": 0.375, "by_temperature_w_per_m_k": {"100 K": 0.372, "150 K": 0.514, "200 K": 0.614, "250 K": 0.688, "300 K": 0.744, "400 K": 0.82, "500 K": 0.868, "600 K": 0.898}, "notes_on_the_results": {"cautions": ["In cell 5, some interpolated modes away from Γ are imaginary, and are left out."]}}, "minimum_thermal_conductivity": {"method": "Cahill and Pohl's formula, for comparison, with the speeds of sound from Voigt's averages of VASP's r²SCAN+rVV10 elastic constants. For those a learned potential proposed how the ions follow a strain.", "known_error": "For about 75 oxides and nitrides, the value at 300 K was a median 1.0 times the measured one, and 0.7 to 1.6 for eight in ten. Such cells' Young's moduli average about a fifth under the measured ones, so the speeds are probably a tenth low.", "longitudinal_and_transverse_speeds_km_per_s": [5.56, 3.04], "at_300_k_w_per_m_k": 1.0, "at_high_temperature_w_per_m_k": 1.1}, "thermodynamics": {"method": "Our harmonic sums over the same r²SCAN+rVV10 modes of our DFT code, at constant volume.", "known_error": "They weren't checked against measurements. They leave out anharmonicity, expansion, the glass transition and the configurational entropy.", "heat_capacity_j_per_g_k": {"100 K": 0.203, "150 K": 0.311, "200 K": 0.4, "250 K": 0.473, "300 K": 0.532, "400 K": 0.619, "500 K": 0.675, "600 K": 0.712}, "vibrational_entropy_at_300_k_j_per_k_and_mole_of_atoms": 16.1, "zero_point_energy_mev_per_atom": 91.5}, "vibrations": {"method": "Our sums over the same harmonic r²SCAN+rVV10 modes and Allen–Feldman diffusivities of our DFT code, with the cells pooled. A participation ratio is 1 where all atoms share a mode's energy equally.", "known_error": "They weren't checked against measurements. In four cells of various glasses, VASP's wavenumbers agreed within about 5 cm⁻¹ (root mean square). So small a cell describes the lowest band poorly, and overstates a localised mode's participation ratio.", "columns": ["per cent of the modes", "their mean diffusivity in mm²/s", "per cent of the conductivity at 300 K", "their mean participation ratio at Γ", "per cent of the infrared intensity at Γ, by the Born charges of every cell"], "by_wavenumber_per_cm": {"0 to 100": [7.0, 0.664, 19.0, 0.19, 0.7], "100 to 200": [14.2, 0.488, 27.5, 0.37, 3.0], "200 to 300": [13.6, 0.381, 19.0, 0.41, 4.8], "300 to 400": [12.7, 0.317, 13.2, 0.41, 7.4], "400 to 500": [11.5, 0.3, 9.8, 0.39, 10.7], "500 to 600": [8.2, 0.24, 4.8, 0.32, 6.9], "600 to 700": [5.2, 0.183, 1.9, 0.23, 5.4], "700 to 800": [5.6, 0.159, 1.4, 0.21, 7.9], "800 to 900": [5.7, 0.132, 0.9, 0.15, 14.9], "900 to 1000": [7.4, 0.19, 1.3, 0.18, 20.2], "1000 to 1100": [6.0, 0.234, 1.0, 0.16, 11.9], "1100 to 1200": [2.6, 0.191, 0.3, 0.07, 5.3], "1200 to 1300": [0.3, 0.142, 0.0, 0.04, 0.7]}}, "dielectric_response": {"method": "Perturbation theory in r²SCAN+rVV10 by our DFT code, on a shifted 2×2×2 mesh, with the ions' part from the harmonic modes at Γ. One soft mode can dominate that part in a cell, so these are medians over every cell.", "known_error": "These weren't themselves checked against measurements. In 356 oxide cells both constants were a median 2% above those of a method in VASP, whose static constant erred by about 25% against measured oxides. That one was 1.6 to 1.8 times too high for five of nine films with much La or Zr, and only 0.4 to 0.6 of the four highest measured constants, those of Nb₂O₅, SrTa₂O₆, LaLuO₃ and a bismuth borate.", "electronic_dielectric_constant": 3.29, "static_dielectric_constant": 10.7, "mean_born_charges_e": {"La": 4.05, "N": -2.38, "O": -2.0, "Si": 3.34, "Zr": 4.59}}, "run_times": ["r²SCAN+rVV10 relaxation, perturbation theory with a field and Allen–Feldman sums in our DFT code, 6 runs (98 to 103 atoms): 473 to 576 s each on 16 vCPUs (AMD EPYC)."]}